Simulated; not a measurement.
{"formula": "ZrTe3", "space_group": "P2_1/m", "property": "band gap", "method": {"name": "HSE06, without phonons or spin–orbit coupling, but for the values that name the coupling", "program": "dft", "known_error": "In our tests HSE06 closed several narrow gaps, of up to 0.3 eV, and an optical one of 0.75 eV. A zero can also be false where the real crystal has a lower symmetry."}, "notes": ["The calculation keeps the crystal's symmetry, so it could miss a gap that needs orbitals or charges to order, or atoms to pair."], "values": {"band_gap_eV": 0.0, "band_gap_with_spin_orbit_eV": 0.0}, "measured": ["Measured: band gap 0 eV (monoclinic, a metal, no gap)."], "structure": {"cell": {"a": 5.902, "b": 3.943, "c": 10.242, "beta": 97.89}, "sites": [["Zr", "2e", 0.2103, 0.25, 0.3332], ["Te", "2e", 0.0707, 0.25, 0.83], ["Te", "2e", 0.5941, 0.25, 0.8365], ["Te", "2e", 0.7364, 0.25, 0.4466]], "relaxed_in": "r²SCAN+rVV10", "starting_structure": "a measured one from the Crystallography Open Database"}, "ground_state": {"method": "r²SCAN+rVV10", "program": "dft", "energy_above_hull_meV_per_atom": 0, "band_gap_eV": 0.0, "band_gap_with_spin_orbit_eV": 0.0, "magnetic_order": "none"}, "notes_on_the_results": {"notes": ["When HSE06 is made self-consistent with spin–orbit coupling, there is still no gap."]}, "run_times": {"this_property": ["HSE06 single point with band energies (8 atoms, 72 k-points, bands at 6 k-points): 2.1 min on 16 vCPUs (AMD EPYC).", "r²SCAN+SOC single point with band energies (8 atoms, 126 k-points, with a search for the band edges): 5.3 min on 16 vCPUs (AMD EPYC).", "HSE06+SOC single point with band energies (8 atoms, 72 k-points, bands at 3 k-points): 5.8 min on 32 vCPUs (AMD EPYC).", "r²SCAN single point (8 atoms, 40 k-points): 13 s on 4 vCPUs (AMD EPYC).", "r²SCAN single point (8 atoms, 392 k-points): 7 s on 16 vCPUs (AMD EPYC).", "r²SCAN single point with band energies (8 atoms, 192 k-points, bands at 282 k-points): 13 s on 16 vCPUs (AMD EPYC).", "Together these used 5.2 vCPU-hours."]}}